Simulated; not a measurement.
{"formula": "AgAl(SeO4)2", "space_group": "P-3", "property": "band gap under pressure", "method": {"name": "r²SCAN, from cells of slightly less and more volume with the shape and atoms relaxed, at 0 K", "program": "dft", "known_error": "In our tests of r²SCAN on nine mostly stiff crystals without moments, the gap's dE/d ln V was on average 1.0 eV from the measured one and its dE/dP 7 meV per GPa, though a soft crystal's error per GPa can be many times that."}, "notes": ["The remaining notes are on the crystal's structure and ground state.", "r²SCAN puts Cu's and Ag's filled d levels too high, so such a compound's gap is typically 0.8 to 1.5 eV too narrow, and can close."], "caution": "Some of these results are doubtful; see the notes after them.", "structure": {"cell": {"a": 4.87, "c": 7.321}, "sites": [["Ag", "1a", 0, 0, 0], ["Al", "1b", 0, 0, 0.5], ["Se", "2d", "1/3", "2/3", 0.2712], ["O", "2d", "1/3", "2/3", 0.0506], ["O", "6g", 0.0363, 0.3267, 0.3452]], "relaxed_in": "r²SCAN", "starting_structure": "a calculated one from the Alexandria database"}, "values": {"gap_slope_with_pressure_meV_per_GPa": -12.8, "gap_slope_with_log_volume_eV": 0.46, "least_direct_gap_slope_with_log_volume_eV": -0.14, "hydrostatic_bulk_modulus_GPa": 36.1}, "ground_state": {"method": "r²SCAN", "program": "dft", "energy_above_hull_meV_per_atom": 16, "band_gap_eV": 3.09, "magnetic_order": "none"}, "notes_on_the_results": {"notes": ["With 2% less and more volume (steps of 0.02 in ln V), and the shape and atoms relaxed, the pressure changes by +0.79 and −0.65 GPa, which is a bulk modulus of 36.1 GPa. Each 1% of volume changes a by 0.09% and c by 0.83%.", "The r²SCAN gap changes by −13 meV when squeezed and by +6 meV when stretched, so dE/d ln V is 0.46 eV and dE/dP is −12.8 meV per GPa. The two sides differ, so that slope is rough.", "The least direct gap changes by +5 meV when squeezed and by −1 meV when stretched, so its dE/d ln V is −0.14 eV and its dE/dP is 3.9 meV per GPa. The two sides differ, so that slope is rough.", "A slope of under 1 eV in the volume is within the method's error, so even its sign is unsure.", "The remaining notes are on the crystal's structure and ground state.", "Another structure of this formula, one built by analogy with a form of TlAlSe₂O₈, in space group C2/m, lies 16 meV per atom below the crystal."]}, "run_times": {"this_property": ["r²SCAN relaxation in a fixed cell, 5 runs (12 atoms, 288 k-points): from 9 s (1 step) to 13 s (5 steps) on 16 vCPUs (AMD EPYC), summing to 52 s.", "r²SCAN single point with band energies, 3 runs (12 atoms, bands at 48 k-points): from 6 s (72 k-points) to 6 s (75 k-points) on 4 vCPUs (AMD EPYC), summing to 18 s.", "Together these used 15 vCPU-minutes."]}}